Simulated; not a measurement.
{"material": "amorphous Zr₃₀Cu₂₀Ni₂₀Nb₁₅Ti₁₅", "nominal_atomic_percent": {"Cu": 20.0, "Nb": 15.0, "Ni": 20.0, "Ti": 15.0, "Zr": 30.0}, "how_its_cells_were_made": "The learned potential PET-MAD-S 1.6 cooled 6 melts of about 100 atoms (starting temperature 1700 to 2100 K) at 13 to 17 K/ps, with its pressure corrected to DFT's, to 45% of their starting temperature, and then to 300 K in a few ps. VASP, in r²SCAN at one k-point, without spin, then relaxed each glass's atoms and volume at 0 K. So fast a quench leaves more disorder than a real glass has, and the composition may really crystallise or unmix.", "cell": "Number 2 of 6. One cell's values scatter about the glass's.", "atoms_in_the_cell": {"Cu": 21, "Nb": 15, "Ni": 20, "Ti": 15, "Zr": 30}, "structure": {"method": "A learned potential's quench, relaxed in r²SCAN by VASP.", "cubic_cell_side_angstrom": 11.882, "positions_angstrom": {"Cu": [[7.23, 2.55, 7.23], [5.74, 11.5, 1.41], [11.79, 1.93, 8.37], [3.19, 4.32, 6.8], [1.69, 0.1, 2.81], [4.05, 6.47, 6.01], [0.1, 3.19, 10.45], [9.11, 10.12, 11.79], [11.4, 9.62, 0.43], [4.49, 2.36, 5.79], [1.87, 3.79, 8.73], [7.02, 4.45, 1.92], [3.04, 0.14, 0.78], [3.69, 10.38, 2.42], [8.92, 3.58, 0.07], [7.17, 6.99, 2.38], [6.45, 2.15, 1.79], [10.47, 9.92, 8.07], [9.45, 5.68, 2.3], [4.43, 3.58, 1.62], [9.42, 7.93, 0.93]], "Nb": [[8.44, 11.78, 7.15], [3.11, 4.01, 11.2], [4.8, 1.37, 11.4], [1.0, 5.79, 10.46], [10.25, 5.74, 10.5], [0.71, 3.71, 6.0], [6.94, 9.68, 5.54], [5.04, 6.08, 0.21], [6.58, 10.55, 10.97], [4.41, 2.55, 8.77], [6.66, 9.93, 8.23], [2.89, 7.55, 11.53], [11.74, 4.54, 3.41], [6.67, 0.97, 9.23], [11.41, 4.33, 0.76]], "Ni": [[2.25, 1.42, 4.76], [11.68, 11.08, 4.12], [10.46, 9.23, 2.79], [5.77, 10.98, 3.84], [2.4, 8.3, 9.27], [4.11, 10.19, 11.77], [6.32, 4.31, 8.59], [6.54, 7.03, 5.17], [10.7, 7.14, 8.17], [0.66, 11.88, 0.54], [9.73, 0.9, 4.37], [6.89, 6.21, 10.02], [5.75, 3.42, 3.87], [7.82, 0.31, 2.7], [8.66, 11.16, 9.58], [2.25, 8.4, 5.82], [3.16, 7.59, 2.18], [7.1, 8.11, 0.07], [11.15, 7.02, 3.58], [10.72, 1.84, 0.27]], "Ti": [[5.32, 8.32, 10.09], [0.06, 1.86, 3.84], [1.31, 10.41, 8.24], [9.28, 10.53, 4.7], [5.7, 4.52, 6.25], [1.74, 10.15, 11.13], [11.77, 8.44, 9.92], [10.75, 5.87, 5.78], [8.93, 7.81, 4.15], [8.06, 5.91, 0.18], [5.16, 8.59, 1.26], [11.27, 4.47, 8.24], [2.33, 5.33, 1.62], [8.92, 8.35, 6.84], [6.48, 7.09, 7.59]], "Zr": [[5.23, 11.87, 6.55], [4.14, 5.76, 9.14], [8.0, 4.97, 4.56], [8.09, 0.92, 0.05], [11.05, 11.67, 10.2], [1.77, 6.54, 4.29], [1.62, 2.41, 1.32], [9.3, 2.55, 9.45], [1.25, 9.35, 2.65], [7.71, 9.74, 2.22], [0.05, 7.08, 1.03], [8.6, 8.27, 9.81], [2.33, 1.35, 7.28], [7.23, 1.5, 4.8], [4.49, 8.67, 4.31], [10.43, 11.7, 1.91], [6.27, 3.67, 11.08], [2.85, 3.71, 4.1], [1.41, 6.59, 7.54], [4.11, 8.79, 7.41], [11.41, 0.2, 6.45], [4.33, 1.11, 3.16], [9.83, 2.94, 6.08], [9.3, 2.78, 2.56], [4.09, 11.2, 9.3], [8.54, 5.23, 7.84], [4.97, 5.78, 3.3], [11.61, 8.84, 5.64], [2.32, 10.87, 5.3], [1.91, 1.26, 10.29]]}}, "density": {"method": "The volume that VASP's r²SCAN gave after the learned potential's quench.", "known_error": "Against 31 measured amorphous metals it was 3% high on average, and its root-mean-square error in a change was 9%.", "g_per_cm3": 7.28}, "resistivity": {"method": "Calculated by the Kubo–Greenwood formula, in r²SCAN without spin, by our plane-wave PAW DFT code, at 500 eV on a shifted 3×3×3 mesh. The formula's delta function is broadened to a half-width of 0.1 eV at 1/e of its height. The conductivity is averaged over the axes. The structure is VASP's relaxed one, with no thermal motion, so the temperature enters only by the Fermi function. Spin–orbit coupling, localisation beyond the cell, and a real sample's impurities, voids and surfaces are left out.", "known_error": "It narrowly missed our bar on 93 measured amorphous metals with under 40% of Mn, Fe and Co. It was about 10% low on average, and the root-mean-square error of the logarithm was 26% (32% among films), against 53% for one constant. By a split made afterwards, the 71 that are based on transition metals give 21% against 28%, with 83% of clearly different pairs in the right order, where our bar is 85%. All ten that measure over 300 µΩ cm came out at 0.4 to 0.7 of that. Only one of the 93 held nitrogen, and none was a boride or phosphide of an early transition metal.", "cautions": ["Some of these results are doubtful; see the notes after them."], "at_300_k_microohm_cm": 173.0, "at_other_broadenings_microohm_cm": {"0.05 eV": 175.0, "0.2 eV": 164.0, "0.4 eV": 154.0}, "notes_on_the_results": {"cautions": ["In this cell, the program found no broadening at which the conductivity is level at 300 K.", "Among the checked alloys that were calculated at 100 to 200 µΩ cm, one constant did as well as this method (22%), so a small difference from another such alloy may not be real."]}}, "density_of_states": {"method": "Our sums over the same levels, in r²SCAN without spin, by our plane-wave PAW DFT code, each broadened by exp(−x²/s²) with s = 0.15 eV, and counting both spins.", "known_error": "It wasn't checked against measurements. A measured Sommerfeld coefficient is larger than the bare one, by the electrons' coupling to vibrations and spins.", "at_the_fermi_level_per_ev_and_atom": 0.86}, "run_times": ["r²SCAN ground state and Kubo–Greenwood sums in our DFT code (101 atoms): 285 s on 16 vCPUs (AMD EPYC)."]}